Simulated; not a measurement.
{"formula": "Mn2GeO4", "space_group": "Pbam", "property": "magnetic ordering temperature, exchange couplings and magnons", "method": {"name": "r²SCAN linear response, with a classical Monte Carlo", "program": "The DFT code and UppASD 6.0.2"}, "notes": ["These values belong to the calculated collinear order, which may well not be the real one, and another order would have others.", "The spins are turned slightly, with all the electrons free to relax, and the energy is mapped on E = −Σ J e·e over pairs of unit vectors, so a positive J favours parallel spins.", "The response leaves out the U with which the crystal was relaxed.", "The model leaves out anisotropy, which can hold a collinear order against a small gain.", "The Curie–Weiss temperature is much rougher than an ordering temperature, and can have the wrong sign where couplings compete.", "A coupling's neighbours are the number of such pairs that an atom of its first site has, on average.", "With the same couplings, quantum spins S would have mean-field and Curie–Weiss temperatures (S + 1)/S times as large as these classical ones.", "The remaining notes are on the crystal's structure and ground state.", "The measured crystal that matches it was made under high pressure, and may be only metastable at normal pressure.", "A real form can lie above another if it is made at high pressure or temperature. DFT can also misrank two forms, as r²SCAN puts rutile above anatase, and hcp Co above bcc.", "In our tests on oxides of divalent Mn or Ni, the gap in r²SCAN with a U was mostly too narrow, by up to 1.8 eV.", "r²SCAN+U can choose the wrong magnetic order, or give one to a crystal that really has none."], "caution": "Some of these results are doubtful; see the notes after them.", "values": {"neel_temperature_K": null, "mean_field_temperature_K": null, "curie_weiss_temperature_K": -529, "model_keeps_the_order": false, "magnon_bandwidth_meV": null, "mean_spins_with_what_they_induce_μB": {"Mn": 4.94}, "chief_couplings": [{"pair": "Mn–Mn", "distance_Å": 2.94, "neighbours": 2, "spins": "opposed", "J_meV": -29.9}, {"pair": "Mn–Mn", "distance_Å": 2.96, "neighbours": 2, "spins": "opposed", "J_meV": -12.8}, {"pair": "Mn–Mn", "distance_Å": 3.36, "neighbours": 1, "spins": "parallel", "J_meV": 1.0}, {"pair": "Mn–Mn", "distance_Å": 4.18, "neighbours": 4, "spins": "parallel", "J_meV": -8.6}, {"pair": "Mn–Mn", "distance_Å": 4.47, "neighbours": 2, "spins": "opposed", "J_meV": -1.2}, {"pair": "Mn–Mn", "distance_Å": 5.08, "neighbours": 2, "spins": "opposed", "J_meV": -3.6}]}, "measured": ["Measured on Mn2GeO4 (orthorhombic, Pnma): Curie-Weiss temperature -162 K.", "Measured on Mn2GeO4 (α, olivine, Pnma): Curie-Weiss temperature -162 K (powder, Curie-Weiss fit above 60 K, magnetic susceptibility)."], "structure": {"cell": {"a": 5.251, "b": 9.352, "c": 2.943}, "sites": [["Mn", "4g", 0.0609, 0.3235, 0], ["Ge", "2b", 0, 0, 0.5], ["O", "4g", 0.2302, 0.0431, 0], ["O", "4h", 0.1303, 0.8139, 0.5]], "relaxed_in": "r²SCAN+U (U = 1.7 eV on Mn)", "starting_structure": "a measured one from the Crystallography Open Database"}, "ground_state": {"method": "r²SCAN+U", "program": "dft", "energy_above_hull_meV_per_atom": 17, "magnetic_order": "antiferromagnetic"}, "notes_on_the_results": {"notes": ["In this calculation it is an insulator.", "All of one atom's couplings add up to: Mn +61.2 meV. In such a sum each counts as positive where it favours this order. The model fades them out between 7 and 14 Å, and each sum is of the faded ones, though the chief couplings are given whole. In the model, parallel spins lie 99 meV per spin above this order, with the structure held.", "Cooled in UppASD, the model ends in a spiral or canted state, 3.5 meV per spin below this order. That gain is 10.2% of the cooled state's energy. In that state the Mn–Mn pairs at 2.96 Å that are opposed in this order have a mean cosine of +0.88, and the Mn–Mn pairs at 4.18 Å that are parallel in this order have a mean cosine of −0.88.", "In a classical Monte Carlo (UppASD) the cooled state orders at 84 K, against 264 K in mean field. Since that state isn't the collinear order that was calculated, neither of its temperatures is given as a value. Couplings from small turns may not hold so far from the calculated order, so they suggest only that turning some spins would lower it.", "The response is on a k-mesh of 64 points, with a smearing of 0.05 eV.", "For Cr, Mn, Fe and Ni, r²SCAN's couplings are usually too strong (judging by Alaei et al., arXiv:2504.15764). Classical spins order too low, which partly hides that in the temperature.", "The remaining notes are on the crystal's structure and ground state.", "The crystal lies 17 meV per atom above another structure of this formula, a measured one (COD 9000261) in space group Imma.", "In rougher runs, whose k-points may differ, another magnetic order has nearly the lowest one's energy, and a gap in r²SCAN+U that is about 0.7 eV wider."]}, "run_times": {"this_property": ["r²SCAN single point (28 atoms, 75 k-points, spin-polarised, light settings): 7 s on 16 vCPUs (AMD EPYC).", "r²SCAN single point with exchange couplings (28 atoms, 64 k-points, spin-polarised): 2.2 min on 16 vCPUs (Intel Xeon).", "UppASD, classical Heisenberg Monte Carlo temperature scan with the model's ground state (8 spins and 1,244 couplings per cell, supercells of some thousands of spins): 8.0 min on 2 vCPUs (Intel Xeon).", "Together these used 53 vCPU-minutes."]}}